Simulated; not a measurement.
{"material": "amorphous Al₉₂Zr₈ oxide", "family": "amorphous high-κ oxides", "design": {"base": "Al", "second": "Zr", "second_percent": 8, "third": null, "third_percent": 0, "fourth": null, "fourth_percent": 0, "nitrogen": 0}, "nominal_atomic_percent": {"Al": 36.22, "O": 60.63, "Zr": 3.15}, "method": "The learned potential PET-MAD-S 1.6 cooled 6 melts of about 100 atoms (starting temperature 3000 to 3300 K) at 67 to 72 K/ps, with its pressure corrected to DFT's, to 45% of their starting temperature, and then to 300 K in a few ps. r²SCAN+rVV10 then relaxed each glass's atoms and volume at 0 K. Springs kept the hot anions from pairing. So fast a quench leaves more disorder than a real glass has, and the composition may really crystallise or unmix. VASP then calculated the cells in r²SCAN+rVV10 at one k-point, without spin. A cell counts as relaxed if no force is over 0.15 eV/Å. A learned potential proposes how the ions follow a strain or a field, and directions in which it slides are pinned. That can leave one cell's modulus a fifth too high. The moduli are Voigt's averages, an upper bound. Neighbours are counted within 1.32 times the cation's usual distance to its three nearest anions, and their means are over the cations. The mean bond length averages each kind of bond's median. The formation energy is from the elements' crystals and molecules, whose runs had their own cutoff and k-meshes, with no correction. The electrons' responses are plain r²SCAN's. The spectrum is of independent electrons on a finer mesh, with the empty bands raised by HSE06's shift. Tauc's line is fitted where α is 30,000 to 200,000 per cm, and no gap is given where it ends well below the cells' lowest transitions. The index is at 633 nm, from ε∞ in a finite field, with that spectrum's dispersion.", "check_against_measurements": {"summary": "Against measurements on dense films and bulk glasses of oxides and oxynitrides, this method's mean error, and its root-mean-square error in a change, were: density 1% low and 5% (45 cases); Young's modulus 18% low and 21% (29 cases); index 1% high and 3% (34 cases); dielectric constant κ 3% low and 37% (76 cases); Tauc gap 13% low and 23% (31 cases, and 1 with no value). Over amorphous materials of all sorts, they were 1% high and 2% for 50 bond lengths, and 1% high and 13% for 53 coordination numbers. No formation energy or thermal conductivity was compared.", "properties": {"density": {"bar": "met", "least_change_taken_as_resolved": "12%"}, "Young's modulus": {"bar": "missed, with an error in a change of 21% (23% among films), against a bar of 11% and 64% for predicting no change", "least_change_taken_as_resolved": "26%"}, "refractive index": {"bar": "missed, with an error in a change of 4.1% among films, against a bar of 3.5% and 19% for predicting no change", "least_change_taken_as_resolved": "7%"}, "dielectric constant κ": {"bar": "missed, with an error in a change of 37% (45% among films), against a bar of 15% and 90% for predicting no change", "least_change_taken_as_resolved": "57%"}, "Tauc gap": {"bar": "missed, with an error in a change of 23%, against a bar of 9% and 39% for predicting no change", "least_change_taken_as_resolved": "26%"}, "mean bond length": {"bar": "missed, with an error in a change of 2.7% among films, against a bar of 2% and 22% for predicting no change", "least_change_taken_as_resolved": "4%"}, "mean coordination number": {"bar": "missed, with an error in a change of 13% (15% among films), against a bar of 10% and 69% for predicting no change", "least_change_taken_as_resolved": "17%"}}}, "density_g_per_cm3": {"mean": 3.436, "standard_error": 0.029, "cells": 6}, "youngs_modulus_gpa": {"mean": 158.12, "standard_error": 7.258, "cells": 6}, "refractive_index": {"mean": 1.722, "standard_error": 0.005, "cells": 4}, "static_dielectric_constant": {"mean": 10.098, "standard_error": 0.493, "cells": 4}, "tauc_gap_ev": {"mean": 5.591, "standard_error": 0.117, "cells": 4}, "mean_coordination": {"mean": 4.8, "standard_error": 0.035, "cells": 6}, "mean_bond_length_angstrom": {"mean": 1.853, "standard_error": 0.005, "cells": 6}, "formation_energy_ev_per_atom": {"mean": -3.26, "standard_error": 0.005, "cells": 6}, "reuss_lower_bound_on_youngs_modulus_gpa": 138.863, "neighbours": {"Al": {"O": {"number": 4.667, "median_distance_angstrom": 1.817}}, "O": {"Al": {"number": 2.785, "median_distance_angstrom": 1.817}, "Zr": {"number": 0.331, "median_distance_angstrom": 2.159}}, "Zr": {"O": {"number": 6.316, "median_distance_angstrom": 2.159}}}, "spectrum": {"note": "Near and below the gap it includes the defect states that so fast a quench leaves.", "photon_energy_ev": [4.6, 5.1, 5.6, 6.1, 6.6, 7.1, 7.6, 8.1, 8.6], "epsilon_2": [0.0, 0.0, 0.017, 0.101, 0.367, 0.763, 1.05, 1.382, 1.532]}, "notes_on_the_results": {"remarks": ["HSE06's highest filled and lowest empty levels at Γ, which may be a defect's, lie 5.32, 5.29, 5.21, 5.30 eV apart in the cells. It puts the six levels on each side of the gap 1.23 eV further apart, on average, than r²SCAN does.", "Tauc's line is fitted to the cells' mean r²SCAN spectrum of independent electrons, raised by that much, where α is 30,000 to 200,000 cm⁻¹. α first reaches 10,000 cm⁻¹ at 5.95 eV and 100,000 cm⁻¹ at 6.95 eV.", "The cells' own indices are 1.711, 1.726, 1.733, 1.719, and those cells' mean density is 3.395 g/cm³."]}, "run_times": ["melt and quench on the learned potential PET-MAD-S 1.6 (with VASP's single points, to correct its pressure), 6 runs (99 to 102 atoms): 5,235 to 7,033 s each on 4 vCPUs (AMD EPYC).", "r²SCAN+rVV10 relaxation in VASP, 6 runs (99 to 102 atoms): 268 to 722 s each on 16 vCPUs (AMD EPYC, Intel Xeon).", "r²SCAN response to a field in VASP, 4 runs (99 atoms): 411 to 848 s each on 16 vCPUs (Intel Xeon).", "r²SCAN+rVV10 force constants in VASP, 4 runs (99 atoms): 467 to 609 s each on 16 vCPUs (AMD EPYC).", "r²SCAN+rVV10 elastic constants in VASP, 6 runs (99 to 102 atoms): 472 to 751 s each on 16 vCPUs (AMD EPYC, Intel Xeon).", "HSE06 levels in VASP, 4 runs (99 atoms): 95 to 167 s each on 16 vCPUs (AMD EPYC, Intel Xeon).", "r²SCAN optical spectrum in VASP, 4 runs (99 atoms): 291 to 743 s each on 16 vCPUs (AMD EPYC)."]}